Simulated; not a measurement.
{"formula": "Hf4Mn2In5", "space_group": "P2/m", "property": "electric field gradients and quadrupole couplings", "method": {"name": "r²SCAN", "program": "dft", "known_error": "In our tests on 74 crystals, none a known magnet or with a U, 83 quadrupole couplings lay typically 10% from the measured ones, but small ones can be far off, and in four salts with nearly degenerate d orbitals Fe's Mössbauer splittings were mostly 1.6 to 3 times too large."}, "notes": ["The gradients are for atoms at rest. Vzz is the tensor's principal value of largest size. A coupling is the size of eQVzz/h, for the isotope's tabulated quadrupole moment Q (Stone, IAEA, INDC(NDS)-0833, 2021). A site's number counts its element's sites in the structure's order.", "Spin–orbit coupling is left out, which can move the gradients at and beside Hf and In. In our tests it moved some heavy elements' by next to nothing, and Bi's in Bi₂Se₃ by over half.", "The gradients are those of the magnetic state, whose order, uneven filling of the orbitals or slight distortion can give a site a gradient or an asymmetry that the structure's symmetry forbids. Where it makes a site's atoms differ, the largest is given. An NQR line leaves out the hyperfine field of that order, which would split it.", "The remaining notes are on the crystal's structure and ground state.", "r²SCAN can give a metal moments that are too large, or that the real one lacks, and can choose the wrong order."], "caution": "Some of these results are doubtful; see the notes after them.", "values": {"sites": {"Hf1": {"Vzz_1e21_V_per_m2": -17.8, "asymmetry": 0.83, "isotope": "177Hf", "quadrupole_coupling_size_MHz": 1452, "highest_NQR_line_MHz": 288}, "Hf2": {"Vzz_1e21_V_per_m2": -17.8, "asymmetry": 0.85, "isotope": "177Hf", "quadrupole_coupling_size_MHz": 1453, "highest_NQR_line_MHz": 287}, "Mn": {"Vzz_1e21_V_per_m2": -5.69, "asymmetry": 0.3, "isotope": "55Mn", "quadrupole_coupling_size_MHz": 45.4, "highest_NQR_line_MHz": 13.4}, "In1": {"Vzz_1e21_V_per_m2": -16.5, "asymmetry": 0.84, "Vzz_axis": "at 58° to its shortest bond (to In)", "isotope": "115In", "quadrupole_coupling_size_MHz": 309, "highest_NQR_line_MHz": 48.3}, "In2": {"Vzz_1e21_V_per_m2": -11.5, "asymmetry": 0.13, "Vzz_axis": "at 15° to its shortest bond (to Mn)", "isotope": "115In", "quadrupole_coupling_size_MHz": 215, "highest_NQR_line_MHz": 35.8}, "In3": {"Vzz_1e21_V_per_m2": -11.3, "asymmetry": 0.19, "Vzz_axis": "towards a neighbouring Mn", "isotope": "115In", "quadrupole_coupling_size_MHz": 212, "highest_NQR_line_MHz": 35.2}}}, "structure": {"cell": {"a": 7.584, "b": 3.267, "c": 9.178, "beta": 94.71}, "sites": [["Hf", "2m", 0.2877, 0, 0.5664], ["Hf", "2m", 0.312, 0, 0.1472], ["Mn", "2n", 0.426, 0.5, 0.3696], ["In", "1b", 0, 0.5, 0], ["In", "2n", 0.0452, 0.5, 0.3322], ["In", "2n", 0.3469, 0.5, 0.8595]], "relaxed_in": "r²SCAN", "starting_structure": "a calculated one, made by putting other elements into a structure from the Materials Project or the Crystallography Open Database and relaxing it with the learned potential PET-OMat"}, "ground_state": {"method": "r²SCAN", "program": "dft", "energy_above_hull_meV_per_atom": 30, "magnetic_order": "ferromagnetic"}, "notes_on_the_results": {"notes": ["By Löwdin's projections, In1's p orbital along the axis of Vzz holds 0.88 electrons, and the two across it 0.64 each on average; In2's p orbital along the axis of Vzz holds 0.90 electrons, and the two across it 0.71 each on average; In3's p orbital along the axis of Vzz holds 0.88 electrons, and the two across it 0.72 each on average. These counts move charge from anions to cations, so they compare only between sites with like neighbours, and to about 0.03 electron. In our tests such counts followed large changes of a gradient, but not always those of about 10%.", "At Hf1, Hf2 and Mn, a coarser mesh of k-points may change the gradient by up to a quarter, or by 0.04 × 10²¹ V/m² where it is small.", "Where the asymmetry is near 1, Vzz's sign and axis say little."]}, "run_times": {"this_property": ["r²SCAN single point with electric field gradients, 2 runs (11 atoms, spin-polarised): 84 s (400 k-points) and 2.6 min (840 k-points) on 16 vCPUs (AMD EPYC).", "r²SCAN single point (11 atoms, 432 k-points, spin-polarised): 94 s on 16 vCPUs (AMD EPYC).", "Together these used 89 vCPU-minutes."]}}